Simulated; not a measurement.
{"property": "core-level binding energies and their shifts (XPS)", "surface": "hydroxylated monoclinic HfO₂(-111), with 2.3 terminal OH and 2.3 bridging OH per nm²", "species": "TiF4 (titanium tetrafluoride), adsorbed whole. Its Ti is bonded to 2 O of the surface; 2 of its F are each bonded to 1 Hf of the surface. It accepts 1 hydrogen bond.", "structure_from": "r²SCAN+rVV10 in our DFT code relaxed it, after a search with a learned potential. It's the lowest structure found in which the adsorbate stays whole, and its reactions, which may lead lower, weren't searched for. In that functional it lies at -3.02 eV from the clean slab and the free adsorbate.", "series": ["Core levels after adsorption of compounds of Ti on hydroxylated monoclinic HfO₂(-111), with 2.3 terminal OH and 2.3 bridging OH per nm², changing the ligands", "Core levels after adsorption of the compounds MF4 on hydroxylated monoclinic HfO₂(-111), with 2.3 terminal OH and 2.3 bridging OH per nm², changing the central atom M", "Core levels after adsorption of TiF4 on hydroxylated crystalline oxides, changing the oxide", "Core levels after adsorption of TiF4 on the metals, nitrides and oxides that meet in selective deposition, changing the surface", "Core levels after adsorption of TiF4 on monoclinic HfO₂(-111), changing how the surface is ended"], "slab": "The slab was cut from the bulk crystal, with 3 trilayers, of which the lowest is held. Water was split on it, at places that were sought with the learned potential PET-MAD and ranked in r²SCAN+rVV10. Its back has the same ending, which is held too. Here its cell has 12 H, 78 O, 36 Hf, Ti and 4 F in all, on 1.31 nm², which makes 0.76 of the added species per nm². A terminal OH can lean over to bridge two Hf at almost no change of energy, so an adsorbate can move it. On the like face of ZrO₂ every OH is bridging.", "definition": "A binding energy is the energy that takes one electron out of that atom's core shell, with the other electrons relaxed and the nuclei held, as in the main line of an X-ray photoelectron spectrum (XPS). It counts from the clean face's vacuum level, with the substrate's own lines held where they are on the clean face, as spectra are aligned in practice. A measured spectrum counts from the sample's Fermi level, and so lies several eV lower, so it's the distances between the lines here, the substrate's included, that compare with one. A shift is this line less the other, so that a positive one is a higher binding energy. Its initial-state part is the change in the depth of the shell's Kohn–Sham level without a hole, and its final-state part is the rest, which is negative where the hole is better screened. Satellites, multiplets and vibrations are left out.", "method": "Plane-wave PAW DFT in VASP 6.6.1, in r²SCAN, HSE06 and PBEsol, all on that one structure, with a cutoff of 450 eV, real-space projectors, Gaussian smearing of 0.05 eV, the Γ point, and the Coulomb kernel cut off across the vacuum. The PAW files are H, O, Hf_sv_GW, Ti_sv and F. Each energy is the difference of two self-consistent total energies, with and without the hole (ΔSCF). The hole is spherical and has no spin, and the rest of the core is frozen. The runs have no spin. The electron leaves the slab. Our own classical correction turns the thin slab, with a hole in every cell, into a thick solid with one hole. It treats the hole as a charge in a layered dielectric (after Komsa and Pasquarello, Phys. Rev. Lett. 110, 095505, 2013), whose permittivity is the slab's own answer to a field in r²SCAN. With a hole the bands' fillings are held, with few or no empty bands, so VASP's warnings of too few bands and of their order are expected. The energy is minimised until a step gains under 3 meV, or for at most 16 steps (twice, if those still gain over 30), in PBEsol from the ground state's orbitals, and then in each other functional from the last one's. That aims at the state which grows out of the ground state, though where the hole pulls an empty level down, electrons can drift into it. Charges are Bader's, from critic2, and count the hole's own. They're only a rough guide to a shift, since a hole makes its atom's basin swell, and the border between two atoms of one element moves easily. So a species' gain of Bader electrons overstates what the hole draws from the slab, most of all where its atom is bonded to the surface. A bond here is a distance within about 0.4 Å of the sum of two covalent radii.", "scale": "The calculation gives only differences, so each functional is made to match one measured line of each element, which no shift depends on: Ti 2p3/2 at 453.8 eV from the Fermi level in titanium (as given by the X-Ray Data Booklet), with HSE06 made to match r²SCAN on TiCl4 gas instead; F 1s at 694.31 eV in HF gas (as given by Beach, 1985); Hf 4f7/2 at 14.2 eV from the Fermi level in hafnium (as given by the X-Ray Data Booklet), with HSE06 made to match r²SCAN on HfCl4 gas instead; O 1s at 539.9 eV in H2O gas (as given by Ozaki et al., 2016). ", "known_errors": "Our lab check was on OH, water and small molecules on oxides, half of them on TiO₂. r²SCAN missed 14 measured shifts between two lines of one element in one sample by 0.30 eV on average, or 11% of their mean size (HSE06 by 0.31 eV and PBEsol by 0.29 eV), and by 1.1 at most, and had the right sign in 14 of the 14 of 0.2 eV or more. It missed 4 distances between lines of unlike elements by 0.34 eV on average, or 0.16% (HSE06 by 0.26 eV and PBEsol by 0.53 eV), and by 0.5 at most. That met our own marks. It had no case like this one, with such a species on this sort of substrate, so these values' errors may be larger. A transition metal's own line in a compound is less sure: r²SCAN missed 6 measured shifts of Ti, Cr, Fe and Co between gases by 0.45 eV on average, or 18% (HSE06 by 0.30 eV). The scale of Ti and Hf is set in a metallic crystal, and carries over to other materials less well. On such scales r²SCAN's binding energies of gases were off from measurements by -0.1 to +0.1 eV for Sn, -1.2 to -0.3 eV for Ti, -1.1 to -0.3 eV for Cr, +0.3 to +0.4 eV for Fe and +0.2 to +0.9 eV for Co (at most 0.3%), and no other element was tested. A distance between such a line and another element's has that error too, and shifts between like compounds should be surer. On the molecules by which we chose the PAW files, r²SCAN's shifts differed on average from those of all-electron PySCF, whose whole core relaxes, by 0.09 eV for Ti (3%; 3 molecules; 0.10 eV in the final-state part alone), 0.03 eV for F (3%; 8 molecules; 0.01 eV in the final-state part alone), 0.04 eV for Hf (2%; 3 molecules; 0.25 eV in the final-state part alone) and 0.03 eV for O (2%; 8 molecules; 0.05 eV in the final-state part alone). In tests on a few insulators and semiconductors, a line moved by 0.03 eV on average and 0.16 at most with the holes twice as far apart, at the same coverage (21 holes, in PBEsol); by 0.03 eV on average and 0.10 at most with a thicker slab (9 holes, in PBEsol); by 0.01 eV on average and 0.08 at most with a finer k-mesh (15 holes, in PBEsol); by 0.03 eV on average and 0.13 at most with a cutoff of 600 eV and exact projectors (9 holes, in r²SCAN). Between our thin slabs of one compound, the distance of the substrate's own lines from each other varies by up to about 0.4 eV (0.7 in SrTiO₃). No shift of a surface species from a free molecule was checked against measurements, and such a one also has the error of the face's vacuum level. The lines are for this coverage, and include the field of the species in the other cells. In three PBEsol tests outside metals, a quarter of the coverage moved a line by 0.14 to 0.37 eV, or 14 to 27% of the species' change to the vacuum level. A line also depends on its structure: bonds 0.02 Å shorter moved one molecule's Hf 4f by 0.22 eV.", "substrate": {"about": "Its own lines are of a hole on one atom near the clean slab's middle, which is only 5 Å under its outermost atoms, moved by their initial-state shifts to the mean of that element's atoms there.", "binding_energy_eV": {"Hf 4f7/2": {"r²SCAN": 21.33, "HSE06": 21.31, "PBEsol": 20.97}, "O 1s": {"r²SCAN": 535.2, "HSE06": 535.2, "PBEsol": 535.35}}, "standard_deviation_of_those_atoms'_levels_in_r²SCAN_eV": {"Hf": 0.05, "O": 0.21}, "electronic_permittivity_in_the_slab's_middle_in_r²SCAN": 4.4, "change_of_the_vacuum_level_from_the_clean_face's_in_r²SCAN_eV": 0.36}, "lines": [{"line": "Ti 2p3/2", "atom": "Ti1", "which_is": "Ti in TiF4, bonded to 4 F, and to 2 O of the surface", "atoms_like_it_with_itself": 1, "bond_lengths_ang": {"F": [1.78, 1.82, 1.88, 1.96], "surface O": [2.0, 2.03]}, "height_over_the_clean_face's_outermost_heavy_atom_ang": 0.7, "rerun": "So r²SCAN and HSE06 were run again from r²SCAN's own ground state, which stops sooner, with less of that transfer, and those are the values here. Where a transfer is real, the first value may be the better one. PBEsol's correction for the images takes the new dipole too. At first r²SCAN gave 464.04 eV.", "doubt": "Its energy was slow to settle, probably as electrons drifted into a level that the hole pulls down. So every functional's value may include some or all of that transfer, and a measured line may be split, or lie higher. ", "binding_energy_eV": {"r²SCAN": 464.24, "HSE06": 464.66, "PBEsol": 463.76}, "shifts": [{"from": "free TiF4's Ti bonded to 4 F", "eV": {"r²SCAN": -3.13, "HSE06": -2.98, "PBEsol": -3.18}, "initial-state_part_in_r²SCAN_eV": -0.48, "final-state_part_in_r²SCAN_eV": -2.65}], "in_r²SCAN": {"bader_charge_without_and_with_the_hole_e": [2.43, 2.22], "species'_gain_of_bader_electrons_with_the_hole": 0.7, "correction_for_the_hole's_images_already_included_eV": 2.48}}, {"line": "F 1s", "atom": "F2", "which_is": "F in TiF4, bonded to Ti, and to Hf of the surface", "atoms_like_it_with_itself": 2, "bond_lengths_ang": {"Ti": [1.88], "surface Hf": [2.22]}, "height_over_the_clean_face's_outermost_heavy_atom_ang": 0.4, "binding_energy_eV": {"r²SCAN": 690.46, "HSE06": 690.47, "PBEsol": 690.39}, "shifts": [{"from": "free TiF4's F bonded to Ti", "eV": {"r²SCAN": -2.36, "HSE06": -2.38, "PBEsol": -2.42}, "initial-state_part_in_r²SCAN_eV": -0.87, "final-state_part_in_r²SCAN_eV": -1.49}], "in_r²SCAN": {"bader_charge_without_and_with_the_hole_e": [-0.7, 0.01], "species'_gain_of_bader_electrons_with_the_hole": 0.23, "correction_for_the_hole's_images_already_included_eV": 2.53}}, {"line": "F 1s", "atom": "F3", "which_is": "F in TiF4, bonded to Ti", "atoms_like_it_with_itself": 2, "bond_lengths_ang": {"Ti": [1.82]}, "hydrogen_bonds": ["accepted from O, 1.74 Å from the H"], "height_over_the_clean_face's_outermost_heavy_atom_ang": 1.4, "binding_energy_eV": {"r²SCAN": 689.79, "HSE06": 689.79, "PBEsol": 689.77}, "shifts": [{"from": "free TiF4's F bonded to Ti", "eV": {"r²SCAN": -3.04, "HSE06": -3.06, "PBEsol": -3.04}, "initial-state_part_in_r²SCAN_eV": -1.53, "final-state_part_in_r²SCAN_eV": -1.51}], "in_r²SCAN": {"bader_charge_without_and_with_the_hole_e": [-0.66, 0.03], "species'_gain_of_bader_electrons_with_the_hole": 0.29, "range_of_the_like_atoms'_initial-state_shifts_from_this_one_eV": [0.0, 0.07], "correction_for_the_hole's_images_already_included_eV": 2.68}}, {"line": "Hf 4f7/2", "atom": "Hf4", "which_is": "surface Hf bonded to 6 O, and to F of the species", "atoms_like_it_with_itself": 2, "bond_lengths_ang": {"O": [2.03, 2.08, 2.1, 2.11, 2.24, 2.25], "species F": [2.22]}, "height_over_the_clean_face's_outermost_heavy_atom_ang": -1.8, "binding_energy_eV": {"r²SCAN": 21.52, "HSE06": 21.52, "PBEsol": 21.16}, "shifts": [{"from": "the substrate's own line", "eV": {"r²SCAN": 0.2, "HSE06": 0.22, "PBEsol": 0.19}, "initial-state_part_in_r²SCAN_eV": 0.08, "final-state_part_in_r²SCAN_eV": 0.12}], "in_r²SCAN": {"bader_charge_without_and_with_the_hole_e": [2.67, 2.82], "range_of_the_like_atoms'_initial-state_shifts_from_this_one_eV": [0.0, 0.06], "correction_for_the_hole's_images_already_included_eV": 2.28}}, {"line": "O 1s", "atom": "O5", "which_is": "surface O bonded to 3 Hf, and to Ti of the species", "atoms_like_it_with_itself": 1, "bond_lengths_ang": {"Hf": [2.24, 2.27, 2.27], "species Ti": [2.0]}, "height_over_the_clean_face's_outermost_heavy_atom_ang": -1.2, "binding_energy_eV": {"r²SCAN": 535.43, "HSE06": 535.49, "PBEsol": 535.55}, "shifts": [{"from": "the substrate's own line", "eV": {"r²SCAN": 0.23, "HSE06": 0.3, "PBEsol": 0.2}, "initial-state_part_in_r²SCAN_eV": 0.14, "final-state_part_in_r²SCAN_eV": 0.09}], "in_r²SCAN": {"bader_charge_without_and_with_the_hole_e": [-1.31, -0.81], "correction_for_the_hole's_images_already_included_eV": 2.4}}, {"line": "O 1s", "atom": "O6", "which_is": "surface O bonded to H and Hf, and to Ti of the species", "atoms_like_it_with_itself": 1, "bond_lengths_ang": {"H": [0.96], "Hf": [2.1], "species Ti": [2.03]}, "height_over_the_clean_face's_outermost_heavy_atom_ang": 0.1, "binding_energy_eV": {"r²SCAN": 537.14, "HSE06": 537.17, "PBEsol": 537.11}, "shifts": [{"from": "the substrate's own line", "eV": {"r²SCAN": 1.94, "HSE06": 1.98, "PBEsol": 1.77}, "initial-state_part_in_r²SCAN_eV": 0.81, "final-state_part_in_r²SCAN_eV": 1.13}], "in_r²SCAN": {"bader_charge_without_and_with_the_hole_e": [-1.25, -0.81], "correction_for_the_hole's_images_already_included_eV": 2.52}}], "agreement_of_the_functionals": {"shifts_whose_sign_they_agree_on": 6, "shifts_whose_sign_they_disagree_on": 0, "their_mean_span": "0.10 eV, or 6% of the shifts' mean size"}, "clean_face's_top_atoms'_binding_energies_in_r²SCAN_eV": ["O bonded to H and Hf, 0.0 Å deep: 535.96", "Hf bonded to 7 O, 1.9 Å deep: 21.28", "Hf bonded to 7 O, 2.2 Å deep: 21.59", "O bonded to H and 2 Hf, 0.6 Å deep: 536.22", "O bonded to 3 Hf, 1.3 Å deep: 534.75", "O bonded to 3 Hf, 1.2 Å deep: 535.15", "Hf bonded to 6 O, 1.9 Å deep: 21.52", "O bonded to 4 Hf, 2.8 Å deep: 535.51", "O bonded to 3 Hf, 2.0 Å deep: 534.75", "O bonded to 3 Hf, 1.7 Å deep: 535.11", "O bonded to 3 Hf, 3.2 Å deep: 535.19"], "structure": {"about": "In Å, with z along the outward normal. The atoms with lines are numbered, and the rest of the species and the slab's nearest atoms follow.", "cell_ang": [[11.87, 0.0, 0.0], [-4.945, 11.033, 0.0], [0.0, 0.0, 24.0]], "atoms": ["Ti1 0.00 0.00 0.00", "F2 0.22 -1.83 -0.39", "F3 1.70 0.01 0.65", "Hf4 0.48 -2.05 -2.58", "O5 0.08 0.07 -2.00", "O6 -1.91 0.32 -0.63", "F -0.81 -0.13 1.58", "F 0.34 1.91 -0.31", "H -2.62 0.30 0.02", "H 2.67 0.84 -0.54", "O 0.50 -2.20 -4.60", "O 1.58 -3.80 -2.69", "Hf -2.04 0.49 -2.72", "O -0.79 -3.62 -1.98", "O 2.48 -1.40 -2.49", "Hf 1.00 2.13 -2.32", "O -1.57 -1.48 -3.33", "O 2.76 1.25 -1.41", "O -0.78 2.05 -3.52", "O -0.12 3.96 -1.97", "O -3.97 -0.07 -2.48", "O 1.96 1.14 -3.85", "O -3.13 2.31 -2.56", "Hf 3.56 -3.23 -2.67", "Hf -2.54 -3.48 -3.02", "Hf 0.30 -5.41 -2.40", "Hf -1.26 -1.38 -5.46", "O 2.27 3.67 -2.53", "O -3.65 -2.58 -1.37"]}, "run_times": ["the ground state of a slab in VASP, in PBEsol and then r²SCAN and then HSE06, with its answer to a field (131 atoms): 3,510 s on 16 vCPUs (Intel Xeon).", "a core hole of a slab in VASP, in PBEsol and then r²SCAN and then HSE06, 6 runs (131 atoms): 1,854 to 2,719 s each on 16 vCPUs (AMD EPYC, Intel Xeon).", "a core hole of a slab in VASP, in r²SCAN and then HSE06 (131 atoms): 2,080 s on 16 vCPUs (Intel Xeon)."]}